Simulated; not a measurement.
{"formula": "Pb2InI5", "space_group": "I4/mcm", "property": "phonon spectrum", "method": {"name": "harmonic phonons by finite displacements in r²SCAN+rVV10", "program": "The DFT code for the forces and phonopy 4.13 for the interpolation, with our own scripts for the force constants and sums", "known_error": "In our tests of r²SCAN on insulators without moments, the highest optical frequency at Γ, without any longitudinal shift, was typically 1.3% from the measured one (91 crystals) and the entropy at 298 K 1.2% (62), with nine in ten within about 6 and 4%, but one soft polar mode was 30% too low."}, "notes": ["The force constants are from frozen waves at 4 distinct wavevectors, on a superlattice that is at least 17 Å across.", "The LO–TO splitting is from Born charges and ε∞ found by perturbation theory with r²SCAN.", "The optical frequencies at Γ are without the shift of the longitudinal modes.", "The sums over the modes are given whether or not the crystal survives to each temperature, and leave out anharmonicity and thermal expansion.", "An instability between the calculated wavevectors could be missed, as could a weak one to a uniform strain.", "The Debye temperature is that of a Debye spectrum with the same mean frequency, and can lie far from the usual one, which rests on the sound waves.", "The dispersion's lines are in the reciprocal axes of the conventional cell, and run from Γ up to the wave that doubles the primitive cell. A point with * is interpolated, which is least sure for the lowest branches, and can make a real mode imaginary. At ζ = 0 the longitudinal modes have their shift for that direction.", "Wavevectors q are in the reciprocal axes of the conventional cell.", "The vibrations are calculated without spin–orbit coupling, which can shift them with such heavy atoms.", "The remaining notes are on the crystal's structure and ground state.", "Without spin–orbit coupling, the gap in r²SCAN+rVV10 of a halide of Tl or Pb is typically about 10% too narrow.", "With spin–orbit coupling a gap in r²SCAN+rVV10 is usually too narrow, so it needn't be nearer the real one than the gap without."], "caution": "Some of these results are doubtful; see the notes after them.", "structure": {"cell": {"a": 8.856, "c": 15.089}, "sites": [["Pb", "8h", 0.1605, 0.6605, 0], ["In", "4a", 0, 0, 0.25], ["I", "4c", 0, 0, 0], ["I", "16l", 0.1565, 0.6565, 0.3575]], "relaxed_in": "r²SCAN+rVV10", "starting_structure": "a calculated one from the Materials Project"}, "values": {"has_imaginary_modes": null, "highest_frequency_cm-1": 123, "optical_frequencies_at_gamma_cm-1": [10, 10, 15, 17, 17, 23, 26, 26, 27, 27, 39, 39, 40, 40, 41, 50, 51, 52, 53, 53, 56, 56, 56, 57, 60, 60, 63, 63, 66, 72, 77, 77, 78, 82, 82, 91, 91, 93, 93, 97, 105, 107, 107, 107, 114], "highest_longitudinal_frequency_at_gamma_cm-1": 120, "frequencies_at_zone_boundary_cm-1": {"q = (1/2, 1/2, 0)": [6, 11, 13, 18, 19, 21, 22, 23, 24, 26, 31, 32, 32, 33, 33, 36, 37, 43, 47, 49, 49, 55, 55, 56, 57, 59, 60, 61, 64, 67, 70, 72, 75, 75, 79, 84, 87, 88, 89, 90, 93, 94, 96, 98, 99, 106, 113, 119], "q = (0, 0, 1)": [8, 8, 11, 11, 12, 19, 19, 25, 26, 30, 30, 32, 32, 35, 41, 42, 42, 46, 48, 48, 53, 56, 56, 58, 58, 59, 61, 62, 65, 66, 66, 68, 71, 74, 75, 78, 78, 85, 88, 88, 89, 94, 94, 99, 107, 107, 118, 123], "q = (1/2, 0, 1/2)": [14, 14, 16, 16, 22, 22, 24, 24, 28, 28, 31, 31, 36, 36, 39, 39, 43, 43, 45, 45, 48, 48, 51, 51, 58, 58, 59, 59, 68, 68, 72, 72, 74, 74, 79, 79, 87, 87, 90, 90, 93, 93, 103, 103, 106, 106, 113, 113]}, "dispersion_cm-1": {"(ζ, 0, 0)": {"ζ = 0": [0, 0, 0, 10, 15, 17, 17, 23, 23, 25, 26, 27, 39, 39, 40, 40, 41, 50, 51, 51, 52, 53, 56, 56, 56, 57, 60, 60, 63, 63, 66, 72, 72, 77, 78, 82, 82, 91, 91, 92, 93, 97, 98, 105, 107, 107, 114, 114], "ζ = 1/2*": [8, 10, 14, 20, 21, 23, 25, 25, 28, 30, 30, 31, 34, 36, 38, 41, 42, 42, 44, 45, 50, 50, 50, 50, 57, 59, 59, 60, 67, 69, 71, 72, 72, 78, 78, 79, 87, 88, 90, 90, 91, 98, 99, 103, 106, 109, 110, 115], "ζ = 1": [8, 8, 11, 11, 12, 19, 19, 25, 26, 30, 30, 32, 32, 35, 41, 42, 42, 46, 48, 48, 53, 56, 56, 58, 58, 59, 61, 62, 65, 66, 66, 68, 71, 74, 75, 78, 78, 85, 88, 88, 89, 94, 94, 99, 107, 107, 118, 123]}, "(ζ, ζ, 0)": {"ζ = 0": [0, 0, 0, 10, 15, 17, 17, 23, 23, 25, 26, 27, 39, 39, 40, 40, 41, 50, 51, 51, 52, 53, 56, 56, 56, 57, 60, 60, 63, 63, 66, 72, 72, 77, 78, 82, 82, 91, 91, 92, 93, 97, 98, 105, 107, 107, 114, 114], "ζ = 1/4*": [8, 12, 14, 16, 16, 20, 23, 24, 24, 26, 28, 30, 34, 35, 37, 38, 41, 46, 46, 48, 50, 51, 53, 55, 56, 59, 60, 60, 64, 66, 70, 70, 75, 77, 79, 82, 83, 91, 91, 92, 92, 97, 101, 102, 104, 104, 113, 116], "ζ = 1/2": [6, 11, 13, 18, 19, 21, 22, 23, 24, 26, 31, 32, 32, 33, 33, 36, 37, 43, 47, 49, 49, 55, 55, 56, 57, 59, 60, 61, 64, 67, 70, 72, 75, 75, 79, 84, 87, 88, 89, 90, 93, 94, 96, 98, 99, 106, 113, 119]}, "(0, 0, ζ)": {"ζ = 0": [0, 0, 0, 10, 10, 17, 17, 23, 25, 26, 27, 27, 39, 39, 40, 40, 41, 50, 50, 51, 52, 53, 53, 56, 56, 57, 57, 60, 60, 63, 63, 72, 77, 77, 78, 78, 82, 82, 91, 91, 93, 93, 97, 105, 107, 107, 114, 120], "ζ = 1/2*": [7, 7, 12, 12, 18, 19, 19, 22, 26, 26, 26, 26, 34, 34, 41, 45, 45, 48, 48, 48, 52, 55, 56, 57, 57, 57, 58, 60, 62, 64, 64, 70, 72, 78, 78, 79, 80, 83, 90, 90, 93, 94, 94, 102, 107, 107, 116, 121], "ζ = 1": [8, 8, 11, 11, 12, 19, 19, 25, 26, 30, 30, 32, 32, 35, 41, 42, 42, 46, 48, 48, 53, 56, 56, 58, 58, 59, 61, 62, 65, 66, 66, 68, 71, 74, 75, 78, 78, 85, 88, 88, 89, 94, 94, 99, 107, 107, 118, 123]}}, "density_of_states": {"bin_width_cm-1": 10, "percent_of_modes": [1, 9, 12, 10, 11, 14, 6, 10, 7, 9, 6, 4, 0]}, "mean_frequency_cm-1": 58, "mean_frequency_by_element_cm-1": {"Pb": 48, "In": 24, "I": 69}, "debye_temperature_of_the_mean_frequency_K": 111, "widest_gap_cm-1": 0, "zero_point_energy_meV_per_atom": 10.8, "vibrational_free_energy_meV_per_atom": {"50 K": 6, "100 K": -8, "200 K": -54, "298 K": -111, "600 K": -332, "1000 K": -686}, "vibrational_entropy_J_per_K_mol_atoms": {"50 K": 19.6, "100 K": 34.6, "200 K": 51.2, "298 K": 61.0, "600 K": 78.4, "1000 K": 91.1}, "isochoric_heat_capacity_J_per_K_mol_atoms": {"50 K": 19.4, "100 K": 23.3, "200 K": 24.5, "298 K": 24.7, "600 K": 24.9, "1000 K": 24.9}, "isochoric_specific_heat_at_298_K_J_per_g_K": 0.17, "mean_on_site_force_constant_N_per_m": {"Pb": 38, "In": 6, "I": 40}, "rms_displacement_along_one_axis_at_298_K_Å": null, "rms_displacement_along_one_axis_at_0_K_Å": null, "rms_displacement_by_axis_at_298_K_Å": null}, "ground_state": {"method": "r²SCAN+rVV10", "program": "dft", "energy_above_hull_meV_per_atom": 16, "magnetic_order": "none"}, "notes_on_the_results": {"notes": ["The mode of 6 cm⁻¹ at q = (1/2, 1/2, 0) is within the calculation's noise of zero, and so might be imaginary.", "The zone's boundary is listed only where a wave doubles the cell. The softest mode there has 74% of its kinetic energy on In and 19% on Pb, and moves the atoms mostly perpendicular to c. In moves furthest.", "The spectrum has no gap wider than 6 cm⁻¹.", "A mode at Γ or on the zone's boundary is too soft, beside the calculation's noise, to be sure of its frequency or that it's real, so the displacements are unsettled and may be far off, and the sums at 50 to 200 K are less sure than the rest."]}, "run_times": {"this_property": ["r²SCAN+rVV10 single point (16 atoms, 4×4×4 k-mesh): 32 s on 4 vCPUs (AMD EPYC).", "r²SCAN+rVV10 single point, 35 runs: from 14 s (16 atoms, 4×4×4 k-mesh) to 70 s (32 atoms, 32 k-points) on 16 vCPUs (AMD EPYC), summing to 27 min.", "r²SCAN DFPT permittivity and Born charges with their ground state (16 atoms, 3×3×3 k-mesh, further k-points of its own for the field's response): 44 s on 16 vCPUs (AMD EPYC).", "phonopy, phonon spectrum and thermal properties from given force constants (16 atoms): 4 s on 4 vCPUs (Intel Xeon).", "phonopy, phonon density of states from given force constants (16 atoms): 2 s on 4 vCPUs (Intel Xeon).", "phonopy, phonon dispersion from given force constants (16 atoms): 2 s on 4 vCPUs (Intel Xeon).", "Together these used 7.4 vCPU-hours."]}}